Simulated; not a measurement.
{"formula": "Rb2K3CuAs2", "space_group": "P6_3/mmc", "property": "refractive index and optical absorption", "method": {"name": "r²SCAN+rVV10 by independent particles, moved to HSE06's gap, without excitons, local fields, phonons or spin–orbit coupling", "program": "dft", "known_error": "In our tests on 54 crystals with direct gaps over 1.2 eV, it missed the refractive index measured below the gap by 3% on average, while Abbe numbers were about a quarter too high, and absorption near the edge was often only half the measured."}, "notes": ["The onsets share the error of HSE06's gap. In our tests on 80 compounds of Cu or Ag, HSE06 missed the measured gap by 0.35 eV on average, and was usually too narrow."], "caution": "The crystal's structure or ground state is in some doubt; see the notes after the results.", "structure": {"cell": {"a": 5.859, "c": 18.553}, "sites": [["Rb", "4e", 0, 0, 0.1466], ["K", "2c", "1/3", "2/3", 0.25], ["K", "4f", "1/3", "2/3", 0.0497], ["Cu", "2d", "1/3", "2/3", 0.75], ["As", "4f", "1/3", "2/3", 0.6259]], "relaxed_in": "r²SCAN+rVV10", "starting_structure": "a calculated one, made by putting other elements into a structure from the Materials Project or the Crystallography Open Database and relaxing it with the learned potential PET-OMat"}, "values": {"refractive_index_at_long_wavelengths": 2.43, "electronic_permittivity": 5.88, "refractive_index_at_589_nm": 3.19, "refractive_index_at_589_nm_by_polarisation": {"across c": 2.69, "along c": 4.0}, "birefringence_at_long_wavelengths": 0.463, "birefringence_at_589_nm": 1.307, "abbe_number": null, "onset_of_direct_absorption_at_1_per_μm_eV": 1.55, "onset_above_band_gap_eV": 0.74, "onset_of_direct_absorption_at_10_per_μm_eV": 2.09, "direct_absorption_at_589_nm_per_μm": 10, "efficiency_of_an_ideal_solar_cell_0.5_μm_thick_by_direct_absorption_percent": 15.1}, "ground_state": {"method": "r²SCAN+rVV10", "program": "dft", "energy_above_hull_meV_per_atom": 34, "magnetic_order": "none"}, "notes_on_the_results": {"notes": ["Every transition is moved up by 0.38 eV, which makes the least direct gap 1.00 eV, as in HSE06. The band gap in HSE06 is 0.81 eV, and without phonons nothing is absorbed between the two.", "The transition across r²SCAN+rVV10's least direct gap, at Γ, is forbidden or nearly so: its Kane energy 2|p|²/m is under 0.01 eV. The first transition at that point whose mean Kane energy is 1 eV or more lies 0.72 eV higher.", "Direct absorption that is under 1 per μm, but can still matter in a thick piece, begins at the least direct gap of 1.00 eV.", "The polarisations' onsets lie close together: their spread, from where one reaches 1 per μm to where all do, is 0.05 eV.", "Up to 8 eV, the mean ε₂, smoothed by 0.1 eV, has peaks of 6.7 at 2.3 eV, 7.1 at 3.0 eV, 6.7 at 4.1 eV and 3.3 at 6.0 eV.", "Light of 589 nm lies above the direct gap, so the index there is the real part of a complex one, which we haven't tested and which can change fast with the wavelength. The mean index doesn't rise from 656 nm to 486, where it is 3.06 and 2.32, so it has no Abbe number.", "Sunlight (AM1.5G) offers 53.8 mA/cm² above the band gap of 0.81 eV, of which a film 500 nm thick on a mirror, with no reflection at its front, absorbs 32.0 by direct transitions. With only the radiative loss of a perfect absorber with that gap, a film's efficiency would be 15.1%.", "The remaining notes are on the crystal's structure and ground state.", "In r²SCAN+rVV10, a gap as narrow as this crystal's is often half the real one, or less."]}, "run_times": {"this_property": ["HSE06 single point with band energies (16 atoms, 50 k-points, bands at 4 k-points): 39 s on 32 vCPUs (Intel Xeon).", "r²SCAN+rVV10 single point with independent-particle optics (16 atoms, 72 k-points, 189 bands, k·p interpolation between the k-points): 3.1 min on 4 vCPUs (Intel Xeon).", "r²SCAN+rVV10 single point with independent-particle optics (16 atoms, 72 k-points, 1 k-point for the optics, 27 empty bands): 85 s on 4 vCPUs (Intel Xeon).", "Together these used 39 vCPU-minutes."]}}